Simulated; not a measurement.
{"property": "binding energies and charge levels of a defect pair", "host": "monoclinic HfO₂", "formula": "HfO2", "space_group": "P2_1/c", "defect": "Al on a site of Hf next to Sn on a site of Hf", "symbol": "Al_Hf–Sn_Hf", "method": "The defects' values and the gaps are calculated by DFT, and not measured. The main ones are the hybrid HSE06's, with PBE0's and r²SCAN's beside them where those were obtained. The program is the DFT code, a plane-wave PAW code, at 420 eV, with one mean-value k-point in each supercell. In every functional the cell is held at r²SCAN's lattice, and the host's sites and the distances between them are r²SCAN's. At each charge r²SCAN relaxed many starts in the small cell (sites, bonds made or broken, spins and random moves), and the best of those in the main cell. HSE06 then relaxed the best few at the charges that might be stable, with further starts where a carrier might settle on one atom. PBE0, whose gap is wider, relaxed HSE06's lowest states again. Charged cells have Kumagai and Oba's correction (Phys. Rev. B 89, 195205), by our own code, with the static permittivity. Band edges are the perfect crystal's in the same functional, a hybrid's from a coarse mesh plus r²SCAN's change to a fine one, and they aren't shifted to the measured gap. As a check of the size, r²SCAN's lowest structures were relaxed again in the large cell. There is no spin–orbit coupling, dispersion term or vibrational energy. Each run's spin is collinear and fixed. Open shells with no net spin were tried only on dangling bonds in a covalent crystal, or where some moments had turned over by themselves. Holes on separate anions were mostly tried only with parallel spins, so their net spin is undecided.", "known_error": "Against 60 measured levels of pairs, most of them in Si and none a deep one in an oxide, this method's HSE06 missed by 0.09 eV on average and by at most 0.42, so close levels or spins may be in the wrong order, and 14 of the 60 came out metastable or at or beyond a band's edge. Against 18 measured binding energies HSE06 missed by 0.21 eV on average and by at most 0.74, nearly always binding too strongly. Other functionals' values weren't checked against measurements. Levels in wide-gap oxides and nitrides are probably less sure, since they move with the share of exact exchange. The large cell moved about 95% of r²SCAN's levels and bindings by 0.09 eV or less, though it tends to move a layered host's further. Searching 61 defects again, with three times the random moves, found a lower state in HSE06 for 5 of them, by 0.2 to 0.5 eV, and at 7 of 183 stable charges.", "definitions": "The two parts are nearest neighbours of their kinds of site, and an interstitial lies beside its partner or on an atom beside it. A binding energy is the separate parts' energy less the pair's, so it's positive where they attract. At a fixed charge the parts share it in the cheapest way that their counted states allow, which may leave a hole (h⁺) or an electron (e⁻) to the crystal. At a given Fermi level each has its own stable charge, and electrons come and go at that level. A neutral defect is the lowest of its neutral state and its charged ones with their carriers given to the crystal, at the band's edge or self-trapped. Each charge has the lowest sites, shape and spin that were found for it, so a level may join states on unlike sites. Levels are thermodynamic. Stable charges, structures and unlabelled values are HSE06's. A level at or just beyond an edge is of a localised state, and may lie inside the real gap, above all where HSE06's is too narrow. Another functional's values are for the same charges, from its own valence band, and may lie outside its own gap. They're left out where no such state was obtained in it, or its lowest isn't counted. A state isn't counted if a carrier has over 30% of its weight spread on the far half of the atoms, so shallow, hydrogen-like levels are missing, and such a donor or acceptor shows as charged across the gap. Nor is one in which the host breaks down at an extreme charge, by joining its anions with more holes than the parts bring or by further atoms leaving their sites, though most that have a milder charge's shape do count, as do most pairs with v_O at +2. Such states weren't searched in full. A state's energy is its cell's less the perfect cell's, with its electrons exchanged at the valence band's top and no reservoir for its atoms. Its nearest atoms are in Å from its middle. An atom's moment is the spin in its share of the cell, which can be a neighbour's dangling bond's. A small v is a vacancy.", "notes_with_values_in_HSE06_unless_they_name_another_method": ["Some of these results are doubtful; see the notes after them."], "band_gap_eV": {"HSE06": 5.69, "PBE0": 6.45, "r2SCAN": 4.59}, "binding_energies": {"at_fixed_charge": [{"reaction": "Al_Hf(+1) + Sn_Hf(0) → Al_Hf–Sn_Hf(+1)", "doubt": "Undecided, since in HSE06 it would move by -0.4 eV with the rearranged states that aren't counted.", "binding_eV": {"HSE06": 0.16, "PBE0": 0.15}}, {"reaction": "Al_Hf(0) + Sn_Hf(0) → Al_Hf–Sn_Hf(0)", "binding_eV": {"HSE06": 0.07, "PBE0": 0.07, "r2SCAN": 0.05, "r2SCAN_in_the_large_cell": 0.05}}, {"reaction": "Al_Hf(-1) + Sn_Hf(0) → Al_Hf–Sn_Hf(-1)", "binding_eV": {"HSE06": 0.09, "PBE0": 0.09, "r2SCAN": 0.09, "r2SCAN_in_the_large_cell": 0.07}}, {"reaction": "Al_Hf(-1) + Sn_Hf(-2) → Al_Hf–Sn_Hf(-3)", "binding_eV": {"HSE06": 0.23, "PBE0": 0.24, "r2SCAN": 0.23, "r2SCAN_in_the_large_cell": 0.16}}], "by_fermi_level_in_HSE06": [{"fermi_level": "the host's own trapped hole's", "reaction": "Al_Hf(+1) + Sn_Hf(+1) + e⁻ → Al_Hf–Sn_Hf(+1)", "binding_eV": {"HSE06": 0.1}}, {"fermi_level": "mid-gap", "reaction": "Al_Hf(-1) + Sn_Hf(0) → Al_Hf–Sn_Hf(-1)", "binding_eV": {"HSE06": 0.09}}, {"fermi_level": "the conduction band's bottom", "reaction": "Al_Hf(-1) + Sn_Hf(-2) → Al_Hf–Sn_Hf(-3)", "binding_eV": {"HSE06": 0.23}}], "between_neutral_defects_in_HSE06": {"binding_eV": {"HSE06": 0.07}, "with_their_carriers_in_the_crystal": []}, "further_apart_in_r2SCAN": {"charge": -1, "about": "Some pairings beyond nearest neighbours, on the nearest pair's kinds of site, each relaxed once at its spin, with no search. A negative energy means that it's bound more strongly.", "pairings": [{"sites_apart_Å": 4.54, "energy_above_the_nearest_pair_eV": {"r2SCAN": 0.06}}]}}, "stable_charges_in_HSE06": [1, 0, -1, -3], "charge_transition_levels": [{"transition": "(+1/0)", "above_valence_band_eV": {"HSE06": 0.57, "PBE0": 0.95, "r2SCAN": 0.01, "r2SCAN_in_the_large_cell": -0.01}, "below_conduction_band_in_HSE06_eV": 5.12}, {"transition": "(0/-1)", "above_valence_band_eV": {"HSE06": 0.82, "PBE0": 1.2, "r2SCAN": 0.16, "r2SCAN_in_the_large_cell": 0.17}, "below_conduction_band_in_HSE06_eV": 4.87}, {"transition": "(-1/-3)", "above_valence_band_eV": {"HSE06": 4.47, "PBE0": 4.86, "r2SCAN": 3.74, "r2SCAN_in_the_large_cell": 3.78}, "below_conduction_band_in_HSE06_eV": 1.22}], "levels_of_metastable_charges_between": [{"transition": "(-1/-2)", "above_valence_band_eV": {"HSE06": 4.69, "r2SCAN": 3.93}, "below_conduction_band_in_HSE06_eV": 1.0}, {"transition": "(-2/-3)", "above_valence_band_eV": {"HSE06": 4.24, "r2SCAN": 3.55}, "below_conduction_band_in_HSE06_eV": 1.44}], "parts_alone": {"Al_Hf": {"stable_charges_in_HSE06": [1, 0, -1], "charge_transition_levels": [{"transition": "(+1/0)", "above_valence_band_eV": {"HSE06": 0.48, "PBE0": 0.86}, "below_conduction_band_in_HSE06_eV": 5.21}, {"transition": "(0/-1)", "above_valence_band_eV": {"HSE06": 0.84, "PBE0": 1.22, "r2SCAN": 0.19, "r2SCAN_in_the_large_cell": 0.19}, "below_conduction_band_in_HSE06_eV": 4.85}]}, "Sn_Hf": {"stable_charges_in_HSE06": [1, 0, -2], "charge_transition_levels": [{"transition": "(+1/0)", "above_valence_band_eV": {"HSE06": 0.16, "PBE0": 0.54}, "below_conduction_band_in_HSE06_eV": 5.53}, {"transition": "(0/-2)", "above_valence_band_eV": {"HSE06": 4.54, "PBE0": 4.94, "r2SCAN": 3.82, "r2SCAN_in_the_large_cell": 3.82}, "below_conduction_band_in_HSE06_eV": 1.15}], "levels_of_metastable_charges_between": [{"transition": "(0/-1)", "above_valence_band_eV": {"HSE06": 4.76, "PBE0": 5.17, "r2SCAN": 4.01, "r2SCAN_in_the_large_cell": 4.01}, "below_conduction_band_in_HSE06_eV": 0.92}, {"transition": "(-1/-2)", "above_valence_band_eV": {"HSE06": 4.31, "PBE0": 4.71, "r2SCAN": 3.62, "r2SCAN_in_the_large_cell": 3.63}, "below_conduction_band_in_HSE06_eV": 1.37}]}}, "states": [{"method": "HSE06", "charge": 1, "stable_for_fermi_levels_eV": [0.0, 0.57], "net_spin_μB": 2, "structure": "One Al lies 0.35 Å from a 7-fold site of Hf, with 6 O at 1.82 to 2.11 Å. One Sn lies on a 7-fold site of Hf, with 6 O at 1.99 to 2.20 Å. Those two atoms are 3.54 Å apart. Its largest moments, in μB, are 0.87 on O, 0.53 on O and 0.42 on O.", "energy_eV": {"HSE06": 24888.362}, "of_which_Kumagai_Oba_correction_eV": -0.229, "nearest_atoms": ["Al 0.19 1.25 -1.24", "Sn -0.19 -1.25 1.24", "O 1.80 2.08 -1.12", "O -1.28 0.11 -1.05", "O 0.79 0.30 0.35", "O -0.90 2.53 -0.23", "O 1.49 -2.30 1.49", "O -0.50 2.31 -2.78", "O -0.99 -2.48 -0.21", "O 0.49 -0.52 3.06", "O -1.79 -0.12 1.94", "O 1.25 -0.30 -2.19", "O -1.35 -2.75 2.37", "O -1.16 -0.22 -3.25"], "next_state_found": {"method": "HSE06", "higher_by_eV": {"HSE06": 0.08}, "net_spin_μB": 2, "structure": "One Al lies 0.39 Å from a 7-fold site of Hf, with 6 O at 1.84 to 2.11 Å. One Sn lies on a 7-fold site of Hf, with 7 O at 2.01 to 2.31 Å. Those two atoms are 3.89 Å apart. Its largest moments, in μB, are 0.90 on O and 0.77 on O."}}, {"method": "HSE06", "charge": 0, "stable_for_fermi_levels_eV": [0.57, 0.82], "net_spin_μB": 1, "structure": "One Al lies 0.38 Å from a 7-fold site of Hf, with 6 O at 1.85 to 2.11 Å. One Sn lies on a 7-fold site of Hf, with 7 O at 2.03 to 2.37 Å. Those two atoms are 3.82 Å apart. Its largest moments, in μB, are 0.88 on O.", "energy_eV": {"HSE06": 24888.932}, "of_which_Kumagai_Oba_correction_eV": 0, "nearest_atoms": ["Al 0.19 -1.22 -1.45", "Sn -0.19 1.22 1.45", "O -1.45 -2.08 -1.48", "O 1.25 -2.52 -2.39", "O -0.52 -0.37 -3.03", "O 0.87 -2.26 0.12", "O 1.68 0.02 -2.02", "O 1.43 0.28 0.70", "O -1.91 2.24 1.09", "O -1.36 -0.29 2.14", "O 0.45 2.61 2.85", "O -0.89 0.32 -0.52", "O 0.84 2.75 0.24", "O 0.94 0.09 3.20"], "next_state_found": {"method": "HSE06", "higher_by_eV": {"HSE06": 0.02}, "net_spin_μB": 1, "structure": "One Al lies 0.38 Å from a 7-fold site of Hf, with 6 O at 1.84 to 2.10 Å. One Sn lies on a 7-fold site of Hf, with 7 O at 2.02 to 2.34 Å. Those two atoms are 4.10 Å apart. Its largest moments, in μB, are 0.88 on O."}}, {"method": "HSE06", "charge": -1, "stable_for_fermi_levels_eV": [0.82, 4.47], "net_spin_μB": 0, "structure": "One Al lies on a 7-fold site of Hf, with 6 O at 1.85 to 2.10 Å. One Sn lies on a 7-fold site of Hf, with 7 O at 2.04 to 2.61 Å. Those two atoms are 3.71 Å apart.", "energy_eV": {"HSE06": 24889.748}, "of_which_Kumagai_Oba_correction_eV": 0.384, "nearest_atoms": ["Al -1.30 -1.27 0.35", "Sn 1.30 1.27 -0.35", "O 0.25 -2.27 0.47", "O -0.43 0.18 -0.57", "O -0.68 -0.55 2.02", "O 0.32 2.85 0.47", "O 0.65 2.05 -2.15", "O -2.90 -0.14 1.04", "O 2.11 0.02 1.10", "O -2.07 -2.47 -1.17", "O -2.45 -2.71 1.37", "O 2.51 -0.15 -1.48", "O 2.95 2.47 -1.20", "O 2.67 2.55 1.47", "O -2.75 0.03 -1.68"], "next_state_found": {"method": "HSE06", "higher_by_eV": {"HSE06": 0.04}, "net_spin_μB": 0, "structure": "One Al lies on a 7-fold site of Hf, with 6 O at 1.85 to 2.12 Å. One Sn lies on a 7-fold site of Hf, with 7 O at 2.04 to 2.46 Å. Those two atoms are 3.36 Å apart."}}, {"method": "HSE06", "charge": -2, "stable_for_fermi_levels_eV": null, "net_spin_μB": 1, "structure": "One Al lies on a 7-fold site of Hf, with 6 O at 1.85 to 2.11 Å. One Sn lies 0.33 Å from a 7-fold site of Hf, with 7 O at 2.09 to 2.66 Å. Those two atoms are 3.64 Å apart. Its largest moments, in μB, are 0.40 on Sn and 0.11 on O.", "energy_eV": {"HSE06": 24894.437}, "of_which_Kumagai_Oba_correction_eV": 0.917}, {"method": "HSE06", "charge": -3, "stable_for_fermi_levels_eV": [4.47, 5.69], "net_spin_μB": 0, "structure": "One Al lies on a 7-fold site of Hf, with 6 O at 1.84 to 2.17 Å. One Sn lies 0.38 Å from a 7-fold site of Hf, with 7 O at 2.16 to 2.72 Å. Those two atoms are 3.61 Å apart.", "energy_eV": {"HSE06": 24898.68}, "of_which_Kumagai_Oba_correction_eV": 1.618, "nearest_atoms": ["Al -1.22 -1.29 0.30", "Sn 1.22 1.29 -0.30", "O -0.62 0.14 -0.67", "O 0.37 -2.23 0.42", "O -0.58 -0.52 1.96", "O -2.34 -2.65 1.29", "O -1.99 -2.42 -1.24", "O 0.36 3.14 0.41", "O -2.87 -0.08 1.03", "O 0.70 2.13 -2.29", "O 2.39 -0.21 1.29", "O 2.82 -0.25 -1.61", "O 3.26 2.66 -1.44", "O 2.80 2.63 1.47"], "next_state_found": {"method": "HSE06", "higher_by_eV": {"HSE06": 0.13}, "net_spin_μB": 0, "structure": "One Al lies on a 7-fold site of Hf, with 6 O at 1.88 to 2.21 Å. One Sn lies on a 7-fold site of Hf, with 6 O at 2.12 to 2.60 Å. Those two atoms are 4.02 Å apart."}}, {"method": "HSE06", "charge": -5, "stable_for_fermi_levels_eV": null, "net_spin_μB": 0, "structure": "One Al lies 0.39 Å from a 7-fold site of Hf, with 5 O at 1.81 to 2.01 Å. One Sn lies on a 7-fold site of Hf, with 7 O at 2.14 to 2.66 Å. Those two atoms are 3.46 Å apart.", "energy_eV": {"HSE06": 24911.63}, "of_which_Kumagai_Oba_correction_eV": 3.54}], "search": {"charges_tried": [-5, -4, -3, -2, -1, 0, 1, 2], "r2SCAN_relaxations_in_the_small_cell": 457, "r2SCAN_relaxations_in_the_main_cell": 56, "HSE06_relaxations": 32}, "host_crystal": {"lattice": "relaxed in r²SCAN", "primitive_cell_Å": ["5.1140 0.0000 -0.0063", "0.0000 5.1815 0.0000", "-0.8642 0.0000 5.2243"], "atoms_Å": ["Hf 0.8923 0.2168 1.5230", "Hf 3.3574 4.9648 3.6950", "Hf 3.7896 2.8075 1.0828", "Hf 0.4602 2.3740 4.1351", "O -0.1845 3.8465 2.7241", "O 4.4343 1.3350 2.4938", "O 4.0022 1.2557 5.1060", "O 0.2476 3.9258 0.1120", "O 1.6318 0.8613 3.4243", "O 2.6180 4.3202 1.7937", "O 2.1859 3.4521 4.4058", "O 2.0639 1.7294 0.8121"], "static_permittivity_in_r2SCAN_xx_yy_zz": [19.8, 18.3, 15.0], "supercells": {"small": {"atoms": 96, "nearest_image_Å": 10.6}, "main": {"atoms": 144, "nearest_image_Å": 12.4, "matrix": [[-1, 2, -1], [1, 2, 1], [2, -1, -1]], "k_point": [0.23, -0.23, -0.208]}, "large": {"atoms": 288, "nearest_image_Å": 15.9}}}, "notes_on_the_results": {"notes_with_values_in_HSE06_unless_they_name_another_method": ["Al_Hf–Sn_Hf(+1) has a state in which atoms of the host have joined or left their sites to take the further holes, which isn't counted. It would lie under the less positive charges for a Fermi level below 1.01 eV. The state that is given lies 0.63 eV above it.", "Al_Hf–Sn_Hf(+2) has a state in which atoms of the host have joined or left their sites to take the further holes, which isn't counted. It would lie under the less positive charges for a Fermi level below 0.91 eV.", "Al_Hf(+1) has a state in which atoms of the host have joined or left their sites to take the further holes, which isn't counted. It would lie under the less positive charges for a Fermi level below 1.15 eV. The state that is given lies 0.98 eV above it.", "Al_Hf(+2) has a state in which atoms of the host have joined or left their sites to take the further holes, which isn't counted. It would lie under the less positive charges for a Fermi level below 0.94 eV.", "In HSE06 the host traps a hole by itself, 0.10 eV from the band's edge, so a further one that a defect holds no more than 0.05 eV deeper isn't counted."]}, "run_times": ["search of many r²SCAN relaxations, four at a time, in the small cell, 10 runs (96 atoms): 1,937 to 5,340 s each on 16 vCPUs (AMD EPYC).", "r²SCAN relaxation, in the main cell, 58 runs: 71 to 684 s each on 8 vCPUs (AMD EPYC, Intel Xeon).", "HSE06 band edges, in the primitive cell (12 atoms): 17 s on 32 vCPUs (AMD EPYC).", "r²SCAN band edges, in the primitive cell, 2 runs (12 atoms): 8 to 42 s each on 32 vCPUs (AMD EPYC).", "HSE06 relaxation, in the main cell, 33 runs: 7 to 50 s each on one H100.", "r²SCAN relaxation, in the large cell: 94 s on 32 vCPUs (AMD EPYC).", "r²SCAN relaxation, in the large cell, 4 runs: 7 to 15 s each on one H100.", "PBE0 relaxation, in the main cell, 6 runs: 6 to 18 s each on one H100.", "PBE0 band edges, in the primitive cell (12 atoms): 15 s on 32 vCPUs (AMD EPYC)."]}